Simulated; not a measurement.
{"formula": "Ga7AlAs8", "space_group": "F-43m", "property": "a dopant's or impurity's charge states, levels and formation energy", "of": {"defect": "interstitial K"}, "series": ["Guests between the atoms in Ga7AlAs8 (F-43m)", "K between the atoms in different crystals"], "results": {"r²SCAN": {"method": {"name": "r²SCAN supercell at one k-point, searched from several starting structures in PBEsol, corrected for its size, and set against HSE06's band edges, with the energies of the states that are stable or nearly so from a larger supercell of 128 atoms at four k-points", "program": "VASP 6.6.1 for the supercells and the alignment of the band edges, and our DFT code for the host's permittivities, gap in HSE06 and competing phases, with our own scripts for the search, the relaxations and the size correction", "known_error": "As it's run here, against 10 measured levels of interstitials (all in Si or Ge), this method was 0.08 eV off on average, or 7% of the gap (18% at worst), where guessing mid-gap is 27% off. Any that it didn't find in the gap (2) count as at its edge. That passed our mark. The tests of the method as it's run here weren't blind: the calculation, and our rules for which values count, were refined after results on those cases had been seen, though nothing was fitted to them. Formation energies were checked only for 8 interstitial 3d metals in Si, and were 0.43 eV (16%) from measured ones on average, and mostly too low.", "formation_energies": "They are VASP's, all lowered by 0.01 eV, which is our DFT code's difference from it on single points at a charge of +1, each with its own elements. That is because VASP's PAW files here are lighter."}, "values": {"host_band_gap_in_HSE06_eV": 1.48, "stable_charges": [1, 0], "transition_levels": [{"charges": "+1/0", "rests_on": "a hydrogen-like model with r²SCAN's band mass", "above_valence_band_eV": 1.48, "below_conduction_band_eV": 0.01, "kind": "shallow donor"}], "formation_energy_with_fermi_level_at_valence_band_top_eV": {"+1": 2.51, "0": 3.98}, "formation_energy_with_fermi_level_in_mid_gap_eV": 3.25, "growth_for_these_energies": {"favours_the_defect": "most", "chemical_potentials_from_elements_at_0_K_eV": {"K": -0.83}, "in_equilibrium_with": ["solid K₃Ga₁₃ from the Materials Project", "solid GaAs from the Materials Project", "solid AlAs from the Materials Project", "solid K₃Al₂As₃ from the Materials Project"]}}, "bader_charges": {"method": "Bader's partition of r²SCAN's density in our DFT code, on VASP's structures and spins, in units of e. They are usually much smaller than formal charges.", "by_the_cell's_charge": {"+1": {"guest": 0.61, "nearest_neighbours": [{"element": "Ga", "count": 4, "mean_charge": 0.7, "in_the_perfect_crystal": 0.77}, {"element": "As", "count": 6, "mean_charge": -0.96, "in_the_perfect_crystal": -0.94}]}}}, "second_code": {"method": "Our DFT code repeated the stable states in r²SCAN as single points on VASP's structures and spins, with its own PAW files and its own energies of the elements. It then searched each for a lower electronic state, with the spin free and the atoms held. The structures, the band edges, any change in a larger supercell and any hydrogen-like estimate are taken from the first calculation, so those aren't checked.", "formation_energy_from_the_elements_in_mid_gap": {"VASP_eV": 2.43, "dft_eV": 2.42, "difference_as_percent": -0.4}, "search_by_charge": {"+1": "It found no state more than 0.05 eV lower."}}}, "HSE06": {"method": {"name": "HSE06 supercell at one k-point, with the atoms relaxed from where r²SCAN left them after a search in PBEsol, and corrected for its size, with r²SCAN's changes of energy in a larger supercell of 128 atoms at four k-points", "program": "Our DFT code, after the semilocal runs in VASP 6.6.1, with our own scripts for the search, the relaxations and the size correction", "known_error": "As it's run here, against 9 measured levels of interstitials (all in Si or Ge), this method was 0.13 eV off on average, or 12% of the gap (28% at worst), where guessing mid-gap is 26% off. Any that it didn't find in the gap (2) count as at its edge. That missed our pass mark, since it lacked over a fifth of the levels. It gave no value for 1 more. The tests of the method as it's run here weren't blind: the calculation, and our rules for which values count, were refined after results on those cases had been seen, though nothing was fitted to them."}, "values": {"host_band_gap_eV": 1.48, "stable_charges": [1, 0], "transition_levels": [{"charges": "+1/0", "rests_on": "a hydrogen-like model with r²SCAN's band mass", "above_valence_band_eV": 1.48, "below_conduction_band_eV": 0.0, "kind": "shallow donor"}]}}, "DD-RSH-CAM": {"method": {"name": "DD-RSH-CAM supercell at one k-point, with the atoms relaxed from where r²SCAN left them after a search in PBEsol, and corrected for its size, with r²SCAN's changes of energy in a larger supercell of 128 atoms at four k-points", "program": "Our DFT code, after the semilocal runs in VASP 6.6.1, with our own scripts for the search, the relaxations and the size correction", "known_error": "As it's run here, against 9 measured levels of interstitials (all in Si or Ge), this method was 0.23 eV off on average, or 20% of the gap (54% at worst), and mostly too high, where guessing mid-gap is 26% off. Any that it didn't find in the gap (2) count as at its edge. That missed our pass mark, since it lacked over a fifth of the levels. It gave no value for 1 more. The tests of the method as it's run here weren't blind: the calculation, and our rules for which values count, were refined after results on those cases had been seen, though nothing was fitted to them."}, "values": {"host_band_gap_eV": 1.71, "stable_charges": [1, 0], "transition_levels": [{"charges": "+1/0", "rests_on": "a hydrogen-like model with r²SCAN's band mass", "above_valence_band_eV": 1.71, "below_conduction_band_eV": 0.0, "kind": "shallow donor"}]}}}, "agreement": "The functionals r²SCAN, HSE06 and DD-RSH-CAM agree that this defect can turn positive (a donor level), and that it is stable at a charge of +1 and 0. A level counts here however deep it is, and needn't dope the crystal. The one level that can be compared is (+1/0): r²SCAN, HSE06 and DD-RSH-CAM make it shallow by the same hydrogen-like model, and differ by under 1% of the gap. These results aren't independent: the hybrids start from r²SCAN's structures and spins, or from each other's, and try no other charge, and r²SCAN takes HSE06's band edges.", "formation_energy_from_the_elements_in_mid_gap": {"about": "The guest comes from its element at 0 K, and any atom that it replaces returns to its own, so no compound limits their chemical potentials. The Fermi level is in the middle of HSE06's gap, and each method has its own lowest charge there. The elements have r²SCAN's structures and magnetic orders in each method, but for weak moments and moves worth under 0.05 eV, and any change that r²SCAN found in a larger supercell is added in each. Unless it's noted otherwise, the r²SCAN and rev-vdW-DF2 values are VASP's, shifted by our DFT code's difference from it on single points in r²SCAN. The HSE06 value comes from the same code and supercells as its levels, with no dispersion forces. The rev-vdW-DF2 value comes from single points in VASP on r²SCAN's structures and spins, at each charge within 0.5 eV of the lowest in r²SCAN. HSE06's and rev-vdW-DF2's formation energies haven't been checked against measurements.", "r²SCAN": {"program": "VASP, shifted towards our DFT code", "charge": 1, "energy_eV": 2.42}, "HSE06": {"program": "our DFT code", "charge": 1, "energy_eV": 2.63, "by_charge_with_fermi_level_at_valence_band_top_eV": {"+1": 1.89}}, "rev-vdW-DF2": {"program": "VASP, shifted towards our DFT code", "charge": 1, "energy_eV": 2.26}, "agreement": {"on_the_sign": "they agree", "spread_eV": 0.37, "spread_as_percent_of_the_mean_size": 15}}, "explaining_quantities": {"about": "These are for the first supercell, and the charges that came out stable, except those whose energy is only an estimate. Each functional relaxes from the last one's structure, and stops once it's predicted to gain under 8 meV more (16 in r²SCAN, after its first step), so distances may be a few hundredths of an Å off its own minimum, or still the last one's. One k-point can split bonds that should be equal, by as much as 6% for a soft centre in a narrow gap, and so a splitting of that size doesn't show a real distortion. A guest's move off its site may be false too. Orbitals are Kohn–Sham ones at the supercell's one k-point, which misses the band edges, and count from that functional's own valence-band top with no correction for the cell's charge, so they aren't transition levels. The nearest atoms needn't all be bonded.", "host_band_edges_on_r²SCAN's_structure_with_the_mean_potentials_aligned": {"r²SCAN": {"valence_band_top_eV": 0.0, "conduction_band_bottom_eV": 1.06}, "HSE06": {"valence_band_top_eV": -0.17, "conduction_band_bottom_eV": 1.31}}, "host_static_permittivity_in_r²SCAN_principal_values": [13.1, 13.1, 13.1], "r²SCAN": {"moments_and_shares": "within VASP's atomic spheres", "by_charge": {"+1": {"nearest_atoms_Å": {"Ga": [2.7, 2.71, 2.71, 2.71], "As": [2.92, 2.92, 2.92, 2.92, 2.93, 2.93]}, "largest_move_of_a_host_atom_Å": 0.26, "the_cell's_moment_μB": 0, "highest_filled_orbital": {"eV": -0.23, "percent_on_the_guest": 0}, "lowest_empty_orbital": {"eV": 1.48, "percent_on_the_guest": 1}}}}, "HSE06": {"moments_and_shares": "Hirshfeld's and Voronoi's, in our DFT code", "by_charge": {"+1": {"nearest_atoms_Å": {"Ga": [2.72, 2.72, 2.72, 2.73], "As": [2.9, 2.9, 2.9, 2.91, 2.91, 2.91]}, "largest_move_of_a_host_atom_Å": 0.28, "the_cell's_moment_μB": 0, "highest_filled_orbital": {"eV": -0.26, "percent_on_the_guest": 0}, "lowest_empty_orbital": {"eV": 1.9, "percent_on_the_guest": 1}}}}, "DD-RSH-CAM": {"moments_and_shares": "Hirshfeld's and Voronoi's, in our DFT code", "by_charge": {"+1": {"nearest_atoms_Å": {"Ga": [2.71, 2.71, 2.71, 2.72], "As": [2.91, 2.91, 2.91, 2.91, 2.91, 2.91]}, "largest_move_of_a_host_atom_Å": 0.27, "the_cell's_moment_μB": 0, "highest_filled_orbital": {"eV": -0.26, "percent_on_the_guest": 0}, "lowest_empty_orbital": {"eV": 2.02, "percent_on_the_guest": 1}}}}}, "structure": {"host": {"relaxed_in": "r²SCAN", "relaxed_by": "our DFT code", "cell": {"a": 11.34}, "sites": [["Ga", "4a", 0, 0, 0], ["Ga", "24g", 0.0002, 0.25, 0.25], ["Al", "4b", 0.5, 0.5, 0.5], ["As", "16e", 0.3751, 0.3751, 0.3751], ["As", "16e", 0.875, 0.875, 0.875]], "starting_structure": "an ordered model of a disordered alloy, made by putting other elements into a structure from the Materials Project or the Crystallography Open Database and relaxing it with the learned potential PET-OMat"}, "defect_in_r²SCAN": {"supercell_vectors_Å": [[0.0, 11.34, 0.0], [-11.34, 0.0, 0.0], [0.0, 0.0, 11.34]], "the_16_nearest_atoms_from_the_guest_by_charge_Å": {"+1": [["Ga", 1.56, -1.56, 1.56], ["Ga", -1.56, 1.56, 1.56], ["Ga", -1.57, -1.56, -1.56], ["Ga", 1.56, 1.56, -1.57], ["As", 2.92, 0.0, 0.0], ["As", -0.01, 2.92, 0.0], ["As", -0.01, -0.01, -2.92], ["As", -0.01, -2.92, 0.0], ["As", -2.93, 0.0, 0.0], ["As", -0.01, -0.01, 2.93], ["Ga", 1.43, 1.43, 4.28], ["Ga", 4.27, 1.43, 1.43], ["Al", 4.27, -1.44, -1.43], ["Ga", 1.43, 4.28, 1.43], ["Al", -1.45, 4.27, -1.43], ["Ga", 1.43, -1.44, -4.28]]}}}, "notes": {"on all the methods": ["Charges from +1 to −1 were calculated, in a supercell of 64 atoms whose images lie 11.3 Å apart. There, at one mean-value k-point, away from Γ, VASP relaxed 38 defect structures with PBEsol, and then, with r²SCAN, the best at each charge that the defect held. A relaxation stops, often at its first step in the second functional, once it is predicted to gain under 4 meV more in the first or 8 meV in the second (16 after its first step), and that gain is counted. One that runs out of steps may have up to 50 meV left. The size correction (after Kumagai and Oba) uses a static permittivity of 13.1. Of the structures in PBEsol, 16 began from random places, at a charge of +1. An earlier best structure at each such charge was also relaxed further in PBEsol, towards a tolerance of 0.2 meV. Where PBEsol left other forms near the best there, the lowest few were relaxed in r²SCAN too. That stage found no clearly lower state that is counted.", "Only its likeliest places and some random ones were calculated, so a lower one may have been missed.", "A guest that takes a host atom's site, and leaves that atom between the others, can count as this defect too, but the search often misses such forms. The values aren't compared with those of the two as separate defects, which may cost less.", "Only the nearest neighbours are listed, so longer bonds may be left out.", "Every value leaves out spin–orbit coupling, which in r²SCAN narrows the host's gap by 0.10 eV (10%).", "The host was relaxed with its symmetry kept. On a coarser k-mesh that both codes took, VASP's gap with the supercell's PAW files differs from our DFT code's in HSE06 by −0.015 eV (−1.0%), and in DD-RSH-CAM by −0.066 eV (−3.8%). The conduction-band bottom is set by our DFT code's gap, so depths below it from VASP's cells would change by as much against VASP's own.", "DD-RSH-CAM's share of exact exchange comes from the electronic permittivity in r²SCAN, and wasn't made self-consistent. Fitted to the screening in the random-phase approximation on r²SCAN's bands, its inverse range is 1.20 Å⁻¹.", "The search can still miss a lower structure. In 91 settled defects of a random sample, twelve further random starting structures at each charge that they held lowered the least energy at some Fermi level by over 0.1 eV in 11, in r²SCAN's first supercell. The median of those falls was 0.4 eV (17% of the gap), and the largest 1.9 eV. Counting unstable charges too, 27 of 424 states fell by over 0.1 eV. This record's search had one more round than was tested there, and how often that still misses a structure wasn't measured.", "To scale any error here, 0.1 eV is 6.7% of this crystal's gap in HSE06. The tests and other runs of ours that the methods' notes cite mostly used earlier builds of the programs."], "on r²SCAN": ["Aligned by the mean electrostatic potential, HSE06's valence-band top lies 0.17 eV below r²SCAN's, and its conduction-band bottom 0.25 eV above r²SCAN's, whose gap is 1.06 eV with the supercell's settings. Unless it is said below, a deep level stays put while those edges move, so its depth changes by that edge's shift.", "With r²SCAN, VASP also relaxed the states that are stable or nearly so in a larger supercell, of 128 atoms whose images lie 16.0 Å apart, and corrected them likewise. That changed their energies by −0.01 eV at +1. In that cell they and the perfect crystal were last relaxed with four k-points in place of one, which by itself changed their energies by up to 0.01 eV. The results include those changes, while the structures are the first cell's. Any other charge takes the change of the nearest one that was repeated. Counting from the valence-band top, the first cell alone gave (+1/0) shallow, under 0.01 eV from the conduction-band bottom by a hydrogen-like model.", "The level (+1/0) is shallow: no deeper state of its electron was found by a search that began in PBEsol, and a hydrogen-like model with a calculated band mass of 0.082 free-electron masses binds it by under 0.01 eV.", "At a charge of +1, it has 4 Ga at 2.71 Å and 6 As at 2.92 Å.", "These energies put the crystal 2 meV per atom above its competing phases of other formulas, which is within the functional's error, so it is taken as level with them, which narrows the chemical potentials' range or fixes them. From its element at 0 K, whatever else that would form, it costs 0.83 eV less.", "The chemical potentials rest on energies at 0 K in r²SCAN, by our DFT code, of the elements, the host and any competing phases, each relaxed within its symmetry and searched for lower magnetic states in small cells. Those phases were picked from lists of known and predicted crystals by earlier calculations and learned potentials' estimates, so one may have been missed. Unmeasured cells that seem to be only the host with a little of the guest weren't counted."], "on HSE06": ["Our DFT code then relaxed the perfect cell and two of the defect's structures in HSE06, on the same lattice. The perfect cell's atoms hardly moved. The valence-band top and the gap of 1.48 eV are HSE06's by our DFT code for the crystal's own cell, whose atoms were relaxed likewise, but on a k-mesh and with its symmetry kept. That hardly changed the gap.", "At each structure's end our DFT code searched for a lower electronic state, with the net spin free. The atoms were held in that search, so it can miss a state that is lower only once they have moved. For the states that count it found none more than 0.03 eV lower.", "With r²SCAN, VASP also relaxed the states that are stable or nearly so in a larger supercell, of 128 atoms whose images lie 16.0 Å apart, and corrected them likewise. That changed their energies by −0.01 eV at +1. In that cell they and the perfect crystal were last relaxed with four k-points in place of one, which by itself changed their energies by up to 0.01 eV. HSE06 wasn't run in that cell, and its energies at those charges are given the same changes. Any other charge takes the change of the nearest one that was repeated.", "As the Fermi level rises through the gap, the defect's charge goes from +1 to 0. (+1/0) is shallow: no deeper state of its electron was found, and a hydrogen-like model with a calculated band mass of 0.082 free-electron masses binds it by under 0.01 eV. No negative state was found to be stable in the gap.", "Counting from the valence-band top, the study from r²SCAN's energies, in the same gap, has (+1/0) shallow, under 0.01 eV from the conduction-band bottom by a hydrogen-like model.", "At a charge of +1, it has 4 Ga at 2.72 Å and 6 As at 2.90 Å.", "In HSE06 some of the charge is in a band at a charge of 0, so that state is left out.", "The defect's own relaxation in HSE06 gained 0.01 eV at +1.", "These further numbers aren't settled. A state at a charge of 0 isn't counted, since some of the charge is in a band. If it is counted, then by HSE06's own states, at +1 and 0, (+1/0) lies 0.22 eV inside the conduction band. The energy of so spread an electron depends on the cell. At its one k-point, the perfect crystal's lowest empty level lies 0.50 eV above the conduction-band bottom, and the electron gains up to 0.09 eV by exchange with itself.", "A shallow level's depth isn't the hybrid's own, since the model takes the mass and permittivity that the study in r²SCAN used."], "on DD-RSH-CAM": ["Our DFT code then relaxed the perfect cell and two of the defect's structures in DD-RSH-CAM, on the same lattice. The perfect cell's atoms moved by up to 0.01 Å, which gained 0.00 eV, and the defect's structures were given the same moves beforehand. The valence-band top and the gap of 1.71 eV are DD-RSH-CAM's by our DFT code for the crystal's own cell, whose atoms were relaxed likewise, but on a k-mesh and with its symmetry kept. That hardly changed the gap. DD-RSH-CAM's share of exact exchange falls from 100% at short range to 9% at long range, which is the inverse of the crystal's electronic permittivity, and is half way between at 0.4 Å.", "At each structure's end our DFT code searched for a lower electronic state, with the net spin free. The atoms were held in that search, so it can miss a state that is lower only once they have moved. For the states that count it found none more than 0.03 eV lower.", "With r²SCAN, VASP also relaxed the states that are stable or nearly so in a larger supercell, of 128 atoms whose images lie 16.0 Å apart, and corrected them likewise. That changed their energies by −0.01 eV at +1. In that cell they and the perfect crystal were last relaxed with four k-points in place of one, which by itself changed their energies by up to 0.01 eV. DD-RSH-CAM wasn't run in that cell, and its energies at those charges are given the same changes. Any other charge takes the change of the nearest one that was repeated.", "As the Fermi level rises through the gap, the defect's charge goes from +1 to 0. (+1/0) is shallow: no deeper state of its electron was found, and a hydrogen-like model with a calculated band mass of 0.082 free-electron masses binds it by under 0.01 eV. No negative state was found to be stable in the gap.", "Counting from the valence-band top, the study from r²SCAN's energies, in HSE06's gap of 1.5 eV, has (+1/0) shallow, under 0.01 eV from the conduction-band bottom by a hydrogen-like model.", "At a charge of +1, it has 4 Ga at 2.71 Å and 6 As at 2.91 Å.", "In DD-RSH-CAM some of the charge is in a band at a charge of 0, so that state is left out.", "The defect's own relaxation in DD-RSH-CAM gained 0.01 eV at +1.", "These further numbers aren't settled. A state at a charge of 0 isn't counted, since some of the charge is in a band. If it is counted, then by DD-RSH-CAM's own states, at +1 and 0, (+1/0) lies 0.05 eV inside the conduction band. The energy of so spread an electron depends on the cell. At its one k-point, the perfect crystal's lowest empty level lies 0.39 eV above the conduction-band bottom, and the electron gains up to 0.15 eV by exchange with itself.", "A shallow level's depth isn't the hybrid's own, since the model takes the mass and permittivity that the study in r²SCAN used."]}, "run_times": ["HSE06 single point, with a search for lower states, in our DFT code (64 atoms): 180 s on 8 vCPUs (AMD EPYC).", "HSE06 relaxation, with a search for lower states, in our DFT code, 3 runs (64 to 65 atoms): 117 to 956 s each on 8 vCPUs (AMD EPYC, Intel Xeon).", "HSE06 band edges of the host in our DFT code, 2 runs (16 atoms): 17 to 40 s each on 16 vCPUs (AMD EPYC, Intel Xeon).", "HSE06 relaxation of the host's own cell in our DFT code (16 atoms): 37 s on 16 vCPUs (Intel Xeon).", "DD-RSH-CAM single point, with a search for lower states, in our DFT code (64 atoms): 259 s on 8 vCPUs (AMD EPYC).", "DD-RSH-CAM relaxation, with a search for lower states, in our DFT code, 3 runs (64 to 65 atoms): 169 to 1,033 s each on 8 vCPUs (AMD EPYC, Intel Xeon).", "DD-RSH-CAM band edges of the host in our DFT code (16 atoms): 20 s on 16 vCPUs (AMD EPYC).", "DD-RSH-CAM relaxation of the host's own cell in our DFT code (16 atoms): 61 s on 8 vCPUs (AMD EPYC).", "DD-RSH-CAM band edges of the host in our DFT code (16 atoms): 48 s on 8 vCPUs (AMD EPYC).", "HSE06 single point of a reference in our DFT code (1 atoms): 9 s on 8 vCPUs (AMD EPYC).", "r²SCAN single point, with a search for lower states, in our DFT code, 2 runs (64 to 65 atoms): 52 to 340 s each on 8 vCPUs (AMD EPYC, Intel Xeon).", "r²SCAN single point of a reference in our DFT code (1 atoms): 6 s on 8 vCPUs (Intel Xeon)."]}